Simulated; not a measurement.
{"material": "amorphous Ti₃₉Al₃₀W₂₅Ta₆", "nominal_atomic_percent": {"Al": 30.0, "Ta": 6.0, "Ti": 39.0, "W": 25.0}, "how_its_cells_were_made": "The learned potential PET-MAD-S 1.6 cooled 6 melts of about 100 atoms (starting temperature 2500 to 2800 K) at 27 to 250 K/ps, with its pressure corrected to DFT's, to 45% of their starting temperature, and then to 300 K in a few ps. VASP, in r²SCAN at one k-point, without spin, then relaxed each glass's atoms and volume at 0 K. So fast a quench leaves more disorder than a real glass has, and the composition may really crystallise or unmix.", "cell": "Number 4 of 6. One cell's values scatter about the glass's.", "atoms_in_the_cell": {"Al": 30, "Ta": 6, "Ti": 39, "W": 25}, "structure": {"method": "A learned potential's quench, relaxed in r²SCAN by VASP.", "cubic_cell_side_angstrom": 11.825, "positions_angstrom": {"Al": [[6.86, 4.91, 3.38], [8.83, 10.71, 7.3], [4.69, 5.86, 8.81], [7.73, 0.82, 11.42], [1.32, 10.36, 8.1], [0.81, 4.9, 11.3], [3.51, 10.96, 0.9], [5.39, 9.58, 1.94], [7.8, 8.34, 8.0], [3.71, 1.61, 2.78], [9.73, 6.31, 7.99], [5.82, 10.88, 8.68], [4.85, 7.79, 6.77], [7.47, 10.18, 3.71], [8.16, 9.06, 10.41], [2.53, 6.14, 7.05], [3.01, 3.56, 7.56], [4.92, 4.69, 5.79], [7.69, 7.74, 2.7], [11.32, 9.32, 6.4], [9.16, 2.78, 0.67], [8.21, 4.03, 8.61], [7.96, 5.23, 0.82], [0.96, 6.1, 3.27], [0.75, 2.21, 9.12], [1.34, 1.82, 3.99], [9.46, 11.39, 9.9], [10.53, 1.45, 4.97], [5.12, 6.9, 2.35], [8.96, 5.41, 5.51]], "Ta": [[5.32, 11.68, 4.35], [1.02, 11.49, 5.65], [3.77, 8.25, 11.78], [11.03, 6.89, 10.35], [0.53, 7.53, 8.07], [0.3, 8.9, 3.86]], "Ti": [[4.7, 8.94, 4.42], [7.98, 10.24, 0.96], [1.02, 10.13, 1.12], [8.93, 8.18, 5.51], [3.56, 1.78, 5.55], [10.85, 4.92, 1.41], [2.27, 4.33, 4.94], [9.87, 10.72, 4.81], [3.79, 10.62, 6.66], [5.6, 8.32, 9.6], [2.7, 1.21, 11.12], [1.37, 0.89, 1.45], [5.23, 5.5, 11.68], [3.1, 3.87, 10.21], [8.84, 3.21, 3.55], [11.74, 2.49, 11.64], [1.71, 3.52, 1.85], [5.21, 1.28, 10.25], [2.81, 5.87, 1.2], [11.8, 6.31, 5.79], [0.8, 2.48, 6.52], [7.38, 3.34, 6.17], [10.48, 9.23, 8.92], [5.59, 3.37, 8.45], [0.34, 11.66, 10.34], [6.56, 9.98, 6.2], [2.64, 10.89, 3.59], [0.4, 4.83, 8.46], [11.23, 4.09, 4.48], [6.07, 2.38, 4.05], [1.21, 8.88, 10.46], [10.08, 3.0, 7.1], [9.35, 7.4, 0.59], [10.1, 6.65, 3.38], [10.02, 9.43, 2.3], [9.79, 2.12, 9.88], [5.92, 0.43, 1.53], [7.69, 1.3, 8.33], [7.64, 6.24, 10.04]], "W": [[6.52, 6.91, 4.96], [6.93, 5.97, 7.28], [2.4, 6.48, 10.1], [3.4, 6.67, 4.45], [0.44, 7.47, 1.03], [5.53, 1.04, 6.96], [5.76, 10.52, 11.29], [7.89, 0.74, 5.33], [2.15, 8.62, 5.85], [4.26, 4.35, 2.93], [3.29, 10.65, 9.97], [6.61, 2.99, 1.51], [10.4, 0.23, 0.68], [3.14, 8.39, 8.6], [11.07, 2.32, 2.42], [11.6, 11.56, 3.12], [11.07, 0.34, 7.55], [3.04, 0.9, 8.3], [9.94, 4.57, 10.56], [2.62, 8.31, 2.5], [4.22, 3.09, 0.68], [6.95, 3.39, 10.82], [10.62, 9.58, 11.53], [6.6, 7.76, 0.25], [8.64, 0.65, 2.73]]}}, "density": {"method": "The volume that VASP's r²SCAN gave after the learned potential's quench.", "known_error": "Against 31 measured amorphous metals it was 3% high on average, and its root-mean-square error in a change was 9%.", "g_per_cm3": 8.39}, "resistivity": {"method": "Calculated by the Kubo–Greenwood formula, in r²SCAN without spin, by our plane-wave PAW DFT code, at 500 eV on a shifted 3×3×3 mesh. The formula's delta function is broadened to a half-width of 0.1 eV at 1/e of its height. The conductivity is averaged over the axes. The structure is VASP's relaxed one, with no thermal motion, so the temperature enters only by the Fermi function. Spin–orbit coupling, localisation beyond the cell, and a real sample's impurities, voids and surfaces are left out.", "known_error": "It narrowly missed our bar on 93 measured amorphous metals with under 40% of Mn, Fe and Co. It was about 10% low on average, and the root-mean-square error of the logarithm was 26% (32% among films), against 53% for one constant. By a split made afterwards, the 71 that are based on transition metals give 21% against 28%, with 83% of clearly different pairs in the right order, where our bar is 85%. All ten that measure over 300 µΩ cm came out at 0.4 to 0.7 of that. Only one of the 93 held nitrogen, and none was a boride or phosphide of an early transition metal.", "at_300_k_microohm_cm": 187.0, "at_other_broadenings_microohm_cm": {"0.05 eV": 202.0, "0.2 eV": 187.0, "0.4 eV": 179.0}, "notes_on_the_results": {"cautions": ["Among the checked alloys that were calculated at 100 to 200 µΩ cm, one constant did as well as this method (22%), so a small difference from another such alloy may not be real."]}}, "density_of_states": {"method": "Our sums over the same levels, in r²SCAN without spin, by our plane-wave PAW DFT code, each broadened by exp(−x²/s²) with s = 0.15 eV, and counting both spins.", "known_error": "It wasn't checked against measurements. A measured Sommerfeld coefficient is larger than the bare one, by the electrons' coupling to vibrations and spins.", "at_the_fermi_level_per_ev_and_atom": 0.78}, "run_times": ["r²SCAN ground state and Kubo–Greenwood sums in our DFT code (100 atoms): 225 s on 16 vCPUs (AMD EPYC)."]}